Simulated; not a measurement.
{"formula": "WNi4Pd3", "space_group": "I4/mmm", "property": "magnetic ground state among collinear orders", "method": {"name": "r²SCAN", "program": "dft", "known_error": "On metals of V to Ni other than oxides and halides in our tests, it told rightly whether a magnet has a net moment or is an antiferromagnet in 82 of 96, made strong magnets' net moments 14% too large on average, and gave moments to 13 of 22 that have no magnetic order. Its competing phases and elements may have used any of our builds. Put on one zero, their energies agreed within 0.13 meV per atom in nine of ten, but about one magnetic run in fifty ended in another state."}, "notes": ["The values leave out spin–orbit coupling."], "values": {"magnetic_order": "none", "kind_of_order_is_decided_in_this_method": true, "net_moment_μB_per_formula_unit": 0.0}, "structure": {"cell": {"a": 3.811, "c": 14.037}, "sites": [["W", "2a", 0, 0, 0], ["Ni", "8g", 0, 0.5, 0.1203], ["Pd", "2b", 0, 0, 0.5], ["Pd", "4e", 0, 0, 0.2521]], "relaxed_in": "r²SCAN", "starting_structure": "a calculated one from the Alexandria database"}, "ground_state": {"method": "r²SCAN", "program": "dft", "energy_above_hull_meV_per_atom": 102}, "notes_on_the_results": {"notes": ["No lower state came from starting with parallel or opposed spins."]}}